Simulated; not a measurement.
{"formula": "Ta4Co2C", "space_group": "Fd-3m", "property": "vacancy", "of": {"defect": "C vacancy", "charge": 0}, "method": {"name": "r²SCAN supercell, relaxed in a fixed cell", "program": "dft", "known_error": "In 25 pure metals the vacancy's energy was 0.3 eV from the measured one on average and up to 1.1 eV off; no alloy or metallic compound was checked, and of magnetic compounds only two oxides, whose O vacancies were 0.3 and 0.9 eV too high."}, "notes": ["It is in a ferromagnetic supercell of 56 atoms that repeats every 8.2 Å.", "In the compound the chemical potential of C is at most its element's, and wherever it is lower, the vacancy costs less by as much.", "The values leave out spin–orbit coupling.", "The remaining notes are on the crystal's structure and ground state.", "r²SCAN puts the magnetic metals Cr, Fe and Co too low in energy beside many of their compounds, so one that has been made can seem unstable, most of all where that element is among its competing phases.", "r²SCAN can give a metal moments that are too large, or that the real one lacks, and can choose the wrong order."], "values": {"formation_energy_with_its_atom_put_in_its_element_eV": 2.77, "the_same_with_no_atom_moved_eV": 2.86, "element_as": "graphite (space group P6_3/mmc)", "change_of_net_moment_muB": -0.3}, "structure": {"origin_choice": 2, "cell": {"a": 11.626}, "sites": [["Ta", "16c", 0, 0, 0], ["Ta", "48f", 0.4389, 0.125, 0.125], ["Co", "32e", 0.2074, 0.2074, 0.2074], ["C", "16d", 0.5, 0.5, 0.5]], "relaxed_in": "r²SCAN", "starting_structure": "a calculated one from the Materials Project"}, "ground_state": {"method": "r²SCAN", "program": "dft", "energy_above_hull_meV_per_atom": 22, "magnetic_order": "ferromagnetic"}, "notes_on_the_results": {"notes": ["Relaxing moves the nearest atoms: 6 Ta by 0.01 Å outwards.", "A learned potential (PET-OMat) gave DFT its first guess, and found no other low minimum by pushing the atoms around this vacancy."]}, "run_times": {"this_property": ["The learned potential PET-OMat, relaxations of a supercell with a vacancy (55 atoms, 1 defect position): 33 s on 16 vCPUs (AMD EPYC).", "r²SCAN relaxation in a fixed cell, 2 runs (25 k-points, spin-polarised, 4 steps): 52 s (55 atoms) and 68 s (56 atoms) on 16 vCPUs (AMD EPYC).", "r²SCAN single point, 3 runs (spin-polarised): from 40 s (55 atoms, 25 k-points) to 5.5 min (28 atoms, 392 k-points) on 16 vCPUs (AMD EPYC), summing to 9.7 min.", "r²SCAN single point (28 atoms, 50 k-points, spin-polarised): 45 s on 4 vCPUs (AMD EPYC).", "Together these used 3.3 vCPU-hours.", "Its runs, timed or not, include those on the perfect crystal, but not any shared ones behind its element's energy."]}}